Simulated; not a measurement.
{"formula": "Cs2(UO2)2(SO4)3", "space_group": "P-42_1m", "property": "electric field gradients and quadrupole couplings", "method": {"name": "r²SCAN", "program": "dft", "known_error": "In our tests on 74 crystals, 83 quadrupole couplings of various elements lay typically 10% from the measured ones, and within 25% four times in five, though small ones can be far off."}, "notes": ["The gradients are for atoms at rest. Vzz is the tensor's principal value of largest size. A coupling is the size of eQVzz/h, for the isotope's tabulated quadrupole moment Q (Stone, IAEA, INDC(NDS)-0833, 2021). A site's number counts its element's sites in the structure's order. The gradients are calculated with harder PAW data than usual, which can change the gradients at elements other than U by about a tenth.", "Spin–orbit coupling is left out, which can move the gradients at and beside U. In our tests it moved some heavy elements' by next to nothing, and Bi's in Bi₂Se₃ by over half.", "The remaining notes are on the crystal's structure and ground state.", "Where empty 5f levels set the gap, that in r²SCAN can be far narrower than a hybrid functional's, and we haven't tested it against measurement.", "With spin–orbit coupling a gap in r²SCAN is usually too narrow, so it needn't be nearer the real one than the gap without."], "caution": "The crystal's structure or ground state is in some doubt; see the notes after the results.", "values": {"sites": {"Cs1": {"Vzz_1e21_V_per_m2": -2.59, "asymmetry": 0.0, "isotope": "133Cs", "quadrupole_coupling_size_MHz": 0.215, "highest_NQR_line_MHz": 0.046}, "Cs2": {"Vzz_1e21_V_per_m2": -2.7, "asymmetry": 0.62, "isotope": "133Cs", "quadrupole_coupling_size_MHz": 0.224, "highest_NQR_line_MHz": 0.046}, "U": {"Vzz_1e21_V_per_m2": 101, "asymmetry": 0.05, "Vzz_axis": "towards a neighbouring O"}, "S1": {"Vzz_1e21_V_per_m2": 0.5, "asymmetry": 0.0, "isotope": "33S", "quadrupole_coupling_size_MHz": 0.846, "highest_NQR_line_MHz": 0.423}, "S2": {"Vzz_1e21_V_per_m2": -3.26, "asymmetry": 0.14, "isotope": "33S", "quadrupole_coupling_size_MHz": 5.46, "highest_NQR_line_MHz": 2.74}, "O1": {"Vzz_1e21_V_per_m2": 0.35, "asymmetry": 0.22, "isotope": "17O", "quadrupole_coupling_size_MHz": 0.219, "highest_NQR_line_MHz": 0.065}, "O2": {"Vzz_1e21_V_per_m2": 12.5, "asymmetry": 0.08, "isotope": "17O", "quadrupole_coupling_size_MHz": 7.73, "highest_NQR_line_MHz": 2.32}, "O3": {"Vzz_1e21_V_per_m2": 0.52, "asymmetry": 0.46, "isotope": "17O", "quadrupole_coupling_size_MHz": 0.319, "highest_NQR_line_MHz": 0.092}, "O4": {"Vzz_1e21_V_per_m2": 13.8, "asymmetry": 0.03, "isotope": "17O", "quadrupole_coupling_size_MHz": 8.53, "highest_NQR_line_MHz": 2.56}, "O5": {"Vzz_1e21_V_per_m2": 13.7, "asymmetry": 0.11, "isotope": "17O", "quadrupole_coupling_size_MHz": 8.47, "highest_NQR_line_MHz": 2.54}, "O6": {"Vzz_1e21_V_per_m2": 13.6, "asymmetry": 0.1, "isotope": "17O", "quadrupole_coupling_size_MHz": 8.4, "highest_NQR_line_MHz": 2.51}}}, "structure": {"cell": {"a": 9.689, "c": 8.188}, "sites": [["Cs", "2a", 0, 0, 0], ["Cs", "2c", 0, 0.5, 0.135], ["U", "4e", 0.1941, 0.6941, 0.6373], ["S", "2b", 0, 0, 0.5], ["S", "4e", 0.3329, 0.8329, 0.2528], ["O", "4e", 0.1113, 0.6113, 0.4727], ["O", "4e", 0.2431, 0.7431, 0.1604], ["O", "4e", 0.2765, 0.7765, 0.8049], ["O", "4e", 0.3161, 0.8161, 0.432], ["O", "8f", 0.0188, 0.3055, 0.7889], ["O", "8f", 0.0827, 0.09, 0.3928]], "relaxed_in": "r²SCAN", "starting_structure": "a measured one from the Crystallography Open Database"}, "ground_state": {"method": "r²SCAN", "program": "dft", "energy_above_hull_meV_per_atom": 0, "magnetic_order": "none"}, "notes_on_the_results": {"notes": ["Among the atoms of U, Vzz lies along 4 different directions.", "The remaining notes are on the crystal's structure and ground state.", "The ground state's band edges weren't searched for again with spin–orbit coupling, so its gap with that may be too wide."]}, "run_times": {"this_property": ["r²SCAN single point with electric field gradients (46 atoms, 54 k-points, 800 eV cutoff): 89 s on 16 vCPUs (AMD EPYC)."]}}